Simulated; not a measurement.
{"formula": "YSc2GeC", "space_group": "P4/mmm", "property": "plasma frequency and Fermi velocity", "method": {"name": "r²SCAN", "program": "The DFT code and BoltzTraP2 26.3.1", "known_error": "In our tests on 28 metals, its plasma frequencies missed the measured ones by 13% in the median and were mostly too high, most of all in the magnets Fe and FeSn, at 1.7 and 2.6 times the measured."}, "notes": ["BoltzTraP2 interpolated the bands from 210 irreducible k-points. The sums over the Fermi surface are at 300 K, without spin–orbit coupling. The plasma frequency is Drude's, unscreened. All electrons are taken to have one mean free path λ, which isn't calculated. Correlations that make electrons heavier are left out."], "structure": {"cell": {"a": 4.467, "c": 4.783}, "sites": [["Y", "1a", 0, 0, 0], ["Sc", "2e", 0, 0.5, 0.5], ["Ge", "1c", 0.5, 0.5, 0], ["C", "1b", 0, 0, 0.5]], "relaxed_in": "r²SCAN", "starting_structure": "a calculated one from the Alexandria database"}, "values": {"plasma_frequency_eV": 3.1, "rms_fermi_velocity_1e5_m_per_s": 3.87, "resistivity_times_mean_free_path_1e-16_ohm_m2": 20.1, "lowest_plasma_frequency_eV": 3.09, "highest_plasma_frequency_eV": 3.12, "resistivity_times_mean_free_path_along_best_axis_1e-16_ohm_m2": 19.9, "resistivity_times_mean_free_path_along_worst_axis_1e-16_ohm_m2": 20.4}, "ground_state": {"method": "r²SCAN", "program": "dft", "energy_above_hull_meV_per_atom": 109, "magnetic_order": "none"}, "notes_on_the_results": {"notes": ["The plasma frequency is 3.09 eV in the ab plane and 3.12 along c, with a root mean square of 3.10. On their own k-mesh, these sums have 0.47 states per eV and atom at the Fermi level.", "The resistivity times λ is 19.9 × 10⁻¹⁶ Ω m² in the ab plane and 20.4 along c, with a harmonic mean of 20.1."]}, "run_times": {"this_property": ["r²SCAN single point with band energies, 3 runs (5 atoms, 490 k-points): from 9 s (bands at 90 k-points) to 21 s (bands at 320 k-points) on 4 vCPUs (Intel Xeon), summing to 40 s.", "BoltzTraP2, band interpolation and Boltzmann transport, 2 runs (5 atoms, 5 bands): 3 s (90 irreducible k-points) and 3 s (210 irreducible k-points) on 4 vCPUs (AMD EPYC).", "Together these used 3.1 vCPU-minutes."]}}